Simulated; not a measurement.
{"formula": "C8H18N4O4", "space_group": "P2_1/c", "property": "effective masses", "method": {"name": "r²SCAN+rVV10 without spin–orbit coupling or phonons, as the bare bands' conductivity masses, averaged over each edge's carriers at 300 K", "program": "The DFT code and BoltzTraP2 26.3.1"}, "notes": ["A carrier's mass is the harmonic mean over directions.", "The distance to the next band is the least at one k-point, among the states within 0.1 eV of the edge.", "Values are capped at 50 mₑ. A heavier mass is only rough, and the interpolation's noise can make it far too light.", "Coordinates of k are in the reciprocal axes of the conventional cell.", "The remaining notes are on the crystal's structure and ground state.", "In a crystal of molecules, the gap in r²SCAN+rVV10 was typically 35 to 45% narrower than by G₀W₀ in our tests."], "structure": {"cell": {"a": 6.172, "b": 13.269, "c": 6.88, "beta": 109.08}, "sites": [["C", "4e", 0.0348, 0.0235, 0.1122], ["C", "4e", 0.1619, 0.5206, 0.2989], ["C", "4e", 0.2411, 0.5293, 0.7635], ["C", "4e", 0.4592, 0.2032, 0.2623], ["H", "4e", 0.1143, 0.5649, 0.158], ["H", "4e", 0.1955, 0.6068, 0.785], ["H", "4e", 0.1882, 0.0575, 0.7625], ["H", "4e", 0.2827, 0.0083, 0.4123], ["H", "4e", 0.3212, 0.5506, 0.4036], ["H", "4e", 0.3919, 0.5284, 0.7148], ["H", "4e", 0.3849, 0.2242, 0.7772], ["H", "4e", 0.3795, 0.7117, 0.2677], ["H", "4e", 0.4854, 0.1583, 0.4009], ["O", "4e", 0.0128, 0.2126, 0.537], ["O", "4e", 0.314, 0.1493, 0.0843], ["N", "4e", 0.0529, 0.7026, 0.4338], ["N", "4e", 0.099, 0.1304, 0.099]], "relaxed_in": "r²SCAN+rVV10", "starting_structure": "a measured one from the Crystallography Open Database"}, "values": {"electron_mass_mₑ": 4.6, "electron_masses_by_direction_mₑ": {"along b": 2.3, "along c": 4.8, "normal to the bc plane": "over 50"}, "electron_density_of_states_mass_mₑ": 6.1, "effective_density_of_conduction_states_at_300_K_per_cm3": 3.8e+20, "conduction_bottom_at": "zone-boundary point k = (0.5, 0, 0)", "distance_to_the_next_conduction_band_eV": 0.01, "hole_mass_mₑ": 9.9, "hole_masses_by_direction_mₑ": {"at 2° from the normal to the bc plane": 4.3, "along b": 25, "at 2° from c": 32}, "hole_density_of_states_mass_mₑ": 12, "effective_density_of_valence_states_at_300_K_per_cm3": 1.1e+21, "valence_top_at": "zone-boundary point k = (0.5, 0, 0)", "distance_to_the_next_valence_band_eV": 0.0}, "ground_state": {"method": "r²SCAN+rVV10", "program": "dft", "energy_above_hull_meV_per_atom": 417, "magnetic_order": "none"}, "notes_on_the_results": {"notes": ["Electrons, whose edge lies at the zone-boundary point k = (0.5, 0, 0): 2.31 mₑ along b, 4.80 along c and 100 normal to the bc plane, with a harmonic mean of 4.61. Their density-of-states mass, with all bands and valleys, is 6.09 mₑ. At the edge's own wavevector, the next band lies 0.28 eV higher. Among the states within 0.1 eV of the edge, that vertical distance falls to about 0.01 eV.", "The remaining notes are on the crystal's structure and ground state.", "Its volume ends 9% smaller than in the measured structure from which it began. The calculation leaves out thermal and zero-point expansion."], "on_the_method": {"known_error": "We have no test on crystals of molecules or on bands as narrow as its electrons' and holes', whose masses depend strongly on the functional, and whose real carriers often hop as small polarons."}}, "run_times": {"this_property": ["r²SCAN+rVV10 single point with band energies, 7 runs (68 atoms, 18 k-points): from 10 s (bands at 2 k-points) to 1.9 min (bands at 320 k-points) on 16 vCPUs, summing to 5.2 min.", "BoltzTraP2, band interpolation and Boltzmann transport (68 atoms, 8 bands, 494 irreducible k-points): 16 s on 4 vCPUs (AMD EPYC).", "Together these used 84 vCPU-minutes."]}}